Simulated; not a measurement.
{"property": "capture of carriers at a defect's level", "host": "orthorhombic Si₂N₂O", "formula": "Si2N2O", "space_group": "Cmc2_1", "defect": "Sb on a site of Si", "symbol": "Sb_Si", "level": "(+1/0)", "series": ["Capture at the levels of Sb_Si in orthorhombic Si₂N₂O", "Capture at the (+1/0) level of Sb_Si in orthorhombic Si₂N₂O, alone and with a neighbouring defect", "Capture at the (+1/0) level of defects on a site of Si in orthorhombic Si₂N₂O", "Capture at the (+1/0) level of Sb on a cation's site, in several hosts"], "method": "Every value is calculated by DFT, and not measured, in our plane-wave PAW DFT code. Each is under its method's name: the screened hybrid HSE06; DD-r²SCAN, which is r²SCAN with a share of 1/ε∞ = 0.311 of unscreened exact exchange; the middle-range hybrid HISS; or plain r²SCAN, whose gap is too narrow. The cell has 160 sites, on r²SCAN's lattice, with one mean-value k-point and smooth cutoffs centred on 510 eV (HSE06 and HISS) and 540 eV (DD-r²SCAN and r²SCAN). Each charge's start came from a search of many sites, shapes and spins in r²SCAN and HSE06. HSE06 relaxed those starts. To find two states that a downhill path joins, one charge's structure is then given the other charge and relaxed. Each method relaxed both states at those spins, and followed each along the line through the minima, with closed shells kept unpolarised. Lower electronic states were searched for at both minima's structures, and not at the other points. The points take a looser SCF tolerance than the default, which moved a test's energy by under 0.2 meV. Where the carrier leaves its orbital on the defect, the difference of the two curves is extended as a straight line. Levels have Kumagai and Oba's correction (Phys. Rev. B 89, 195205), and count from that method's own band edges. The ions beyond the cell are added, as a second vibration that a point charge displaces, to the relaxation energies, Huang–Rhys factors, light, barriers and cross-sections. Cross-sections follow Alkauskas, Yan and Van de Walle (Phys. Rev. B 90, 075202), on each method's anharmonic curves. All take HSE06's electron–phonon coupling with the bands within 26 meV of the edge, uncorrected for the cell's charge, and a point charge's Sommerfeld factor at HSE06's harmonic mean mass. That analysis is by our own code. There is no spin–orbit coupling, dispersion term, vibrational entropy or narrowing of the gap by vibrations.", "lab_check": {"result": "This kind missed most of the marks that were set before it was compared with measurements. Only its levels passed. The figures are HSE06's, mostly for Si, Ge and GaN, and no gate oxide or silicon nitride was checked.", "levels": "Passed in HSE06 and DD-r²SCAN, and missed in the other two. 55 of 57 were found, and missed by 0.13 eV on average (10% of the gap), and by up to 0.67. DD-r²SCAN's missed by 0.13, HISS's by 0.18 and r²SCAN's by 0.28. Differences within a host missed by 0.14 eV, which is 90% of their mean size, though those over 0.2 eV had the right sign in 93% of pairs. The only three in oxides (Ga₂O₃ and ZnO) were all about 0.4 eV too shallow (34 to 71% of their depth). HSE06's gaps of GaN and AlN are 8% too narrow, and the other hybrids' 5 to 16% too wide. Oxides' gaps may be further off.", "relaxation_energies": "Missed. 20 were too large by 0.17 eV on average (53% of the measured mean), as an offset and not a factor, and the other hybrids' were larger still. In GaN about 0.07 eV of that comes from how the measured ones are defined. Changes within a host were good to 28%, and those over 0.1 eV had the right sign in 96% of pairs. Ten phonon energies were 37% too low, largely as they leave out the ions beyond the cell.", "light": "Missed. All 16 energies were too low, by 0.45 eV on average (17%; DD-r²SCAN's missed by 12% and HISS's by 11%) and by up to 1.3 in ZnO, though changes over 0.2 eV within a host all had the right sign. Ten widths in GaN were within 11% on average, but their order was unreliable.", "cross_sections": "Missed badly. 30 of 44 got a value. The 16 that release under three times their relaxation energy were off by a median factor of 10, and by up to 10⁵. The other 14 were off by a median factor of about 6,000, and by up to 10¹⁰ or more, nearly all too low, as were all 7 at attractive centres.", "barriers": "Missed. The cross-sections' own had a value for only 11, which missed by 0.02 eV on average, or as much as their size. Of the 16 classical barriers on the curves, 8 were under 0.1 eV, and the rest were 0.12 to 2.3 eV. So a high barrier or a small cross-section here doesn't show that the real capture is slow."}, "known_error": "A random sample, of 69 levels of 25 defects, was repeated in HSE06 in a cell about twice as large, at one k-point. In gaps over 2 eV the levels moved by 0.3% of the gap on average, the relaxation energies by 1.5% of their mean and the barriers by 5% of theirs. In narrower gaps those were 1.3%, 7% and 27%, the last mostly in a few cases. Cross-sections typically moved under twofold, but at worst by over 10⁵ (in Ge). By the later, fuller set of those repeats, about one in nine distances between the minima, and one in seven Huang–Rhys factors, moved by 10% or more. Searching 26 crossings in all coordinates changed their barriers by about 20% of their mean, and lowered 5 by over 0.1 eV. In a small cell, VASP's HSE06 repeated 172 sums of the two relaxation energies to 0.3% of their mean in the wider gaps, and to 0.5% in the narrower. In one more it ended in another electronic state, and was 55% higher. A barrier that rests on an extended curve is rough. Searching 47 defects again, with three times the random moves, found a state that was over 0.1 eV lower at 5 of their 154 stable charges (3%), all in oxides.", "definitions": "Q is the mass-weighted distance along the straight line from the higher charge's minimum (x = 0) to the lower's (x = 1). A charge's relaxation energy is its energy at the other's structure above its own minimum. Its phonon energy is from the cell's curvature along Q about that minimum, and its Huang–Rhys factor counts the phonons in its relaxation. A barrier on the curves is the least classical energy at which the two states meet, with the carrier at its band's edge. Tunnelling or a crossing off the line can make a real activation energy far lower, and a repulsive centre's field adds to it. Marcus's is (released − λ)²/4λ, for the mean relaxation energy λ, where the two are within twofold. A capture is inverted if it releases more than the final charge's relaxation energy. Light's energies are vertical ones, between the level and that band's edge. They're given where they lie in the gap and both charges keep the carrier on the defect, and don't show that it glows. A width is at half height, for a Gaussian. It takes one vibration along the line for all those in the cell, and so is narrower than they would give wherever soft and stiff ones both take part. A cross-section is for direct capture by many phonons alone, into one final structure, and is the coefficient over √(3kT/m), with the density-of-states mass. It leaves out capture through excited or hydrogen-like states, other vibrations, Auger capture and light, so a real one can be far larger. The carrier is taken to be in its band, though many oxides trap holes by themselves. A host's atom between the sites, with an empty site beside it, has sometimes just swung aside by about 1 Å, with its bonds whole. A small v is a vacancy.", "band_gap_eV": {"HSE06": 6.6, "DD-r²SCAN": 8.05, "HISS": 7.43, "r²SCAN": 5.63}, "level_above_valence_band_eV": {"HSE06": 3.16, "DD-r²SCAN": 4.04, "HISS": 3.83, "r²SCAN": 2.39}, "distance_between_the_minima_u½Å": {"HSE06": 4.21, "DD-r²SCAN": 4.25, "HISS": 4.26, "r²SCAN": 4.2}, "longest_move_of_an_atom_Å": {"HSE06": 0.53, "DD-r²SCAN": 0.55, "HISS": 0.55, "r²SCAN": 0.53}, "part_of_each_relaxation_energy_from_ions_beyond_the_cell_eV": 0.24, "states": [{"charge": 1, "net_spin_μB": 0, "structure_in_HSE06": "One Sb lies on a 4-fold site of Si, with 1 O at 1.86 Å and 3 N at 1.91 to 1.93 Å.", "relaxation_energy_eV": {"HSE06": 1.76, "DD-r²SCAN": 1.92, "HISS": 1.97, "r²SCAN": 1.63}, "phonon_energy_meV": {"HSE06": 27, "DD-r²SCAN": 28, "HISS": 28, "r²SCAN": 26}, "Huang_Rhys_factor": {"HSE06": 58.0, "DD-r²SCAN": 62.0, "HISS": 63.0, "r²SCAN": 55.0}}, {"charge": 0, "net_spin_μB": 1, "structure_in_HSE06": "One Sb lies 0.34 Å from a 4-fold site of Si, with 1 O at 1.98 Å and 3 N at 1.99 to 2.02 Å.", "relaxation_energy_eV": {"HSE06": 1.7, "DD-r²SCAN": 1.9, "HISS": 1.92, "r²SCAN": 1.64}, "phonon_energy_meV": {"HSE06": 32, "DD-r²SCAN": 34, "HISS": 34, "r²SCAN": 31}, "Huang_Rhys_factor": {"HSE06": 47.0, "DD-r²SCAN": 51.0, "HISS": 51.0, "r²SCAN": 47.0}}], "electron_capture": {"reaction": "Sb_Si(+1) + e⁻ → Sb_Si(0)", "centre": "attractive", "energy_released_eV": {"HSE06": 3.43, "DD-r²SCAN": 4.01, "HISS": 3.6, "r²SCAN": 3.24}, "barrier_on_the_curves_eV": {"HSE06": "not found, as the level stops moving", "DD-r²SCAN": "not found, as the level stops moving", "HISS": "not found, as the level stops moving", "r²SCAN": "not found, as the level stops moving"}, "Marcus's_barrier_eV": {"HSE06": 0.42, "DD-r²SCAN": 0.57, "HISS": 0.35, "r²SCAN": 0.39}, "emitted_light_eV": {"HSE06": 1.73, "DD-r²SCAN": 2.1, "HISS": 1.68, "r²SCAN": 1.6}, "its_width_at_0_K_eV": {"HSE06": 0.51, "DD-r²SCAN": 0.52, "HISS": 0.52, "r²SCAN": 0.51}, "absorbed_light_that_frees_the_carrier_eV": {"HSE06": 5.2, "DD-r²SCAN": 5.92, "HISS": 5.57, "r²SCAN": 4.87}, "no_cross_section": "The curves give none."}, "hole_capture": {"reaction": "Sb_Si(0) + h⁺ → Sb_Si(+1)", "centre": "neutral", "energy_released_eV": {"HSE06": 3.16, "DD-r²SCAN": 4.04, "HISS": 3.83, "r²SCAN": 2.39}, "Marcus's_barrier_eV": {"HSE06": 0.3, "DD-r²SCAN": 0.59, "HISS": 0.46, "r²SCAN": 0.09}, "emitted_light_eV": {"HSE06": 1.4, "DD-r²SCAN": 2.12, "HISS": 1.86, "r²SCAN": 0.76}, "its_width_at_0_K_eV": {"HSE06": 0.6, "DD-r²SCAN": 0.63, "HISS": 0.64, "r²SCAN": 0.57}, "absorbed_light_that_frees_the_carrier_eV": {"HSE06": 4.86, "DD-r²SCAN": 5.95, "HISS": 5.75, "r²SCAN": 4.03}, "direct_multiphonon_cross_section_at_300_K_cm²": {"HSE06": 2.6e-19, "DD-r²SCAN": 5.6e-23, "HISS": 2.5e-21, "r²SCAN": 7.1e-17}, "its_range_among_the_hybrids_in_decades": 3.7, "in_HSE06": {"coupling_eV_per_u½Å": 0.0051, "coupling_taken_at": "Sb_Si(+1)", "Sommerfeld_factor_at_300_K": 1.0, "coefficient_at_300_K_cm³_per_s": 2e-12, "cross_section_cm²": {"150 K": 1.1e-19, "450 K": 7e-19}, "its_activation_energy_near_300_K_eV": 0.05}}, "agreement_between_methods": {"the_level_lies": {"in the gap's lower half": "HSE06 and r²SCAN", "in the gap's upper half": "DD-r²SCAN and HISS"}, "the_electron's_capture_is": {"inverted": "HSE06, DD-r²SCAN, HISS and r²SCAN"}, "the_hole's_capture_is": {"inverted": "HSE06, DD-r²SCAN, HISS and r²SCAN"}, "range_of_λ_among_the_hybrids_as_percent_of_its_mean": 11}, "atoms_in_HSE06": {"orbital_that_takes_the_carrier": "By Löwdin's projections at x = 0.4 and one k-point, which can make like atoms differ, it has 45% on Sb1 (mostly s), 16% on N1 (mostly p), 15% on O1 (mostly p) and 7% on N2 (mostly p), and 1% on the half of the atoms that is furthest from the defect.", "bonds_and_near_distances_that_change_most_Å_from_+1_to_0": ["O1–N1 3.20 → 3.84", "O1–Sb1 1.859 → 1.978", "N1–Sb1 1.912 → 2.024", "N3–Sb1 1.926 → 2.021", "N2–Sb1 1.913 → 1.988", "Si2–N1 1.740 → 1.690", "N1–Si1 1.735 → 1.686"], "columns": "atom | place at x = 0, in Å from the defect's middle | move to x = 1, in Å | moments at x = 0 and 1, in μB | Bader charges likewise", "nearest_atoms": ["Sb1 | 0.00 0.00 0.00 | 0.21 0.11 -0.10 | 0.00 0.38 | 2.75 2.24", "O1 | 1.75 0.51 0.37 | 0.16 -0.10 0.50 | 0.00 0.20 | -1.44 -1.46", "N1 | -0.43 -0.20 -1.85 | -0.23 -0.10 -0.03 | 0.00 0.19 | -2.05 -2.12", "N2 | -1.12 1.30 0.84 | 0.00 -0.04 -0.03 | 0.00 0.05 | -2.07 -2.14", "N3 | -0.39 -1.70 0.82 | 0.02 0.09 -0.05 | 0.00 0.01 | -2.08 -2.15", "Si2 | -0.04 -1.77 -2.50 | -0.07 0.00 -0.01 | 0.00 0.02 | 3.24 3.24"]}, "curves_in_HSE06": {"columns": "x | Q in u½Å | the cell's energy in eV above its own minimum, of Sb_Si(+1) | of Sb_Si(0). Brackets mark a point that the curve leaves out, as one charge's electrons are changing their state there or before it, and a dash one that wasn't obtained.", "points": ["-1.19 | -5.02 | 2.622 | (4.495)", "-0.90 | -3.80 | 1.425 | 3.385", "-0.61 | -2.58 | 0.620 | 2.592", "-0.30 | -1.28 | 0.146 | 1.992", "0.00 | 0.00 | 0.000 | 1.457", "0.20 | 0.84 | 0.060 | 1.066", "0.40 | 1.68 | 0.240 | 0.667", "0.60 | 2.53 | 0.542 | 0.321", "0.80 | 3.37 | 0.970 | 0.085", "1.00 | 4.21 | 1.522 | 0.000", "1.26 | 5.30 | 2.408 | 0.153", "1.51 | 6.37 | 3.417 | 0.599", "1.79 | 7.52 | 4.598 | 1.382", "2.10 | 8.82 | (6.000) | 2.554"]}, "host_crystal": {"primitive_cell_Å": ["0.0000 0.0000 4.8559", "4.4423 2.7505 0.0000", "-4.4423 2.7505 0.0000"], "supercell_matrix": [[-2, 2, 1], [-2, -2, -1], [0, -2, 1]], "nearest_image_Å": 13.5, "means_over_directions_in_r²SCAN": {"optical_permittivity": 3.21, "static_permittivity": 5.98, "mean_longitudinal_optical_phonon_meV": 130}, "masses_of_one_band_and_valley_in_HSE06": {"electron": {"density_of_states": 0.46, "harmonic_mean": 0.46}, "hole": {"density_of_states": 2.3, "harmonic_mean": 2.3}}}, "notes_on_the_results": {"notes_with_values_in_HSE06_unless_they_name_another_method": ["In HSE06, DD-r²SCAN, HISS and r²SCAN the level stops moving along the line before it reaches the conduction band. An excited state, which an extended curve may follow, or other motions could still take it there, so this doesn't show that electrons are captured slowly."]}, "run_times": ["HSE06 relaxation and search for lower electronic states in our DFT code, 3 runs (160 atoms): 17 to 20 s each on one H100.", "HSE06 in our DFT code: both charges' relaxations, the points of both curves, and the searches for lower electronic states (160 atoms): 147 s on one H100.", "HSE06 relaxation of the perfect supercell, and band edges in the primitive cell, in our DFT code (160 atoms): 15 s on one H200.", "HSE06 electron–phonon couplings with the band edges in our DFT code (160 atoms): 116 s on one H100.", "DD-r²SCAN in our DFT code: both charges' relaxations, the points of both curves, and the searches for lower electronic states (160 atoms): 306 s on one H100.", "DD-r²SCAN relaxation of the perfect supercell, and band edges in the primitive cell, in our DFT code (160 atoms): 26 s on one H200.", "HISS in our DFT code: both charges' relaxations, the points of both curves, and the searches for lower electronic states (160 atoms): 201 s on one H100.", "HISS relaxation of the perfect supercell, and band edges in the primitive cell, in our DFT code (160 atoms): 36 s on one H200.", "r²SCAN in our DFT code: both charges' relaxations, the points of both curves, and the searches for lower electronic states (160 atoms): 627 s on 32 vCPUs (AMD EPYC 9755).", "r²SCAN relaxation of the perfect supercell, and band edges in the primitive cell, in our DFT code (160 atoms): 18 s on 32 vCPUs (AMD EPYC)."]}